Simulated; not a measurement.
{"formula": "Ba3Ga2(HPO3)6", "space_group": "R-3", "property": "refractive index and optical absorption", "method": {"name": "r²SCAN by independent particles, moved to HSE06's gap, without excitons, local fields, phonons or spin–orbit coupling", "program": "dft", "known_error": "In our tests on 54 crystals with direct gaps over 1.2 eV, it missed the refractive index measured below the gap by 3% on average, while Abbe numbers were about a quarter too high, and absorption near the edge was often only half the measured."}, "notes": ["The onsets share the error of HSE06's gap. In our tests on 19 crystals other than halides to which it gave over 6 eV, HSE06 missed the measured gap, mostly an edge of absorption, by 0.65 eV on average, and was usually too narrow.", "The remaining notes are on the crystal's structure and ground state.", "The gap in r²SCAN is typically 20 to 30% too narrow, by our tests."], "structure": {"cell": {"a": 15.739, "c": 12.699}, "sites": [["Ba", "18f", 0.0088, 0.2606, 0.9176], ["Ga", "3a", 0, 0, 0], ["Ga", "9e", 0.5, 0, 0], ["H", "18f", 0.027, 0.8806, 0.5655], ["H", "18f", 0.0345, 0.9311, 0.7565], ["P", "18f", 0.0202, 0.1512, 0.1795], ["P", "18f", 0.0515, 0.8067, 0.5533], ["O", "18f", 0.0236, 0.5241, 0.2828], ["O", "18f", 0.0369, 0.2896, 0.4046], ["O", "18f", 0.0467, 0.8109, 0.855], ["O", "18f", 0.0593, 0.1192, 0.0848], ["O", "18f", 0.0592, 0.7941, 0.4346], ["O", "18f", 0.1074, 0.8879, 0.2431]], "relaxed_in": "r²SCAN", "starting_structure": "a measured one from the Crystallography Open Database"}, "values": {"refractive_index_at_long_wavelengths": 1.65, "electronic_permittivity": 2.72, "refractive_index_at_589_nm": 1.67, "refractive_index_at_589_nm_by_polarisation": {"across c": 1.67, "along c": 1.66}, "birefringence_at_long_wavelengths": 0.005, "birefringence_at_589_nm": 0.005, "abbe_number": 67, "onset_of_direct_absorption_at_1_per_μm_eV": 7.45, "onset_above_band_gap_eV": 0.4, "onset_of_direct_absorption_at_10_per_μm_eV": 8.11, "direct_absorption_at_589_nm_per_μm": 0, "efficiency_of_an_ideal_solar_cell_0.5_μm_thick_by_direct_absorption_percent": 0.0}, "ground_state": {"method": "r²SCAN", "program": "dft", "energy_above_hull_meV_per_atom": 0, "magnetic_order": "none"}, "notes_on_the_results": {"notes": ["Every transition is moved up by 1.04 eV, which makes the least direct gap 7.21 eV, as in HSE06. The band gap in HSE06 is 7.05 eV, and without phonons nothing is absorbed between the two.", "The transition across r²SCAN's least direct gap, at Γ, is forbidden or nearly so: its Kane energy 2|p|²/m is under 0.01 eV. The first transition at that point whose mean Kane energy is 1 eV or more lies 0.24 eV higher.", "The polarisations' onsets lie close together: their spread, from where one reaches 1 per μm to where all do, is 0.04 eV.", "Up to 14 eV, the mean ε₂, smoothed by 0.1 eV, has peaks of 3.3 at 11.0 eV and 3.0 at 12.8 eV."]}, "run_times": {"this_property": ["HSE06 single point (70 atoms, 2×2×2 k-mesh): 26 s on 32 vCPUs (AMD EPYC).", "r²SCAN single point with independent-particle optics (70 atoms, 3×3×3 k-mesh, 442 bands, k·p interpolation between the k-points): 81 s on 16 vCPUs (AMD EPYC).", "r²SCAN single point with independent-particle optics (70 atoms, 3×3×3 k-mesh, 1 k-point for the optics, 167 empty bands): 35 s on 16 vCPUs (AMD EPYC).", "Together these used 45 vCPU-minutes."]}}